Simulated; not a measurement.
{"formula": "Sc2WFe3", "space_group": "P6_3/mmc", "property": "relaxed structure and formation energy", "method": {"name": "r²SCAN", "program": "dft", "known_error": "On magnetic metals in our tests, it missed measured formation enthalpies by 0.08 eV per atom and volumes by 2% on average. Its competing phases and elements may have used any of our builds. Put on one zero, their energies agreed within 0.13 meV per atom in nine of ten, but about one magnetic run in fifty ended in another state."}, "notes": ["A learned potential took the relaxation's first steps, and DFT finished it. No distortion of lower symmetry was looked for, except any that an order of spins or orbitals brings, so the crystal may be unstable against one.", "The values with spin–orbit coupling rest on a further run, with no atom moved and the spins started along c. All the others leave it out.", "The hull is built from a list of measured and predicted phases of these elements, in the same method. Most of those were relaxed by a learned potential and then loosely by DFT, which in a few left the potential's cell as it was.", "In our tests the cohesive energies of 22 transition metals missed by 0.4 eV per atom on average, and a compound carries its elements' errors in proportion.", "The states at the Fermi level are averaged over about 0.1 eV.", "The formation energy is relative to hcp Sc (ferromagnetic in r²SCAN, unlike the real metal; the moments lower that metal by about 40 meV per Sc atom), bcc W and ferromagnetic bcc Fe.", "Our list of phases has no other structure of this formula, so none was compared.", "r²SCAN puts the magnetic metals Cr, Fe and Co too low in energy beside many of their compounds, so one that has been made can seem unstable, most of all where that element is among its competing phases. In our tests, the formation energies of CoSb, Co₂P, Zr₂Co, HfCo₂, FeGe, FeSi and Cr₃Si lay about 0.1 to 0.2 eV per atom above measured ones, but those of Pt's alloys with Cr or Fe (CrPt₃, FePt, FePt₃ and Fe₃Pt) lay about as far below.", "r²SCAN can give a metal moments that are too large, or that the real one lacks, and can choose the wrong order."], "structure": {"cell": {"a": 5.118, "c": 8.109}, "sites": [["Sc", "4f", "1/3", "2/3", 0.0611], ["W", "2a", 0, 0, 0], ["Fe", "6h", 0.8278, 0.6556, 0.25]], "relaxed_in": "r²SCAN", "before_relaxation": {"source": "a calculated one from the Alexandria database", "space_group": "P6_3/mmc", "cell": {"a": 5.096, "c": 7.966}, "sites": [["Sc", "4f", "1/3", "2/3", 0.0638], ["W", "2a", 0, 0, 0], ["Fe", "6h", 0.8249, 0.6498, 0.25]]}}, "values": {"formation_energy_eV_per_atom": -0.022, "energy_above_hull_meV_per_atom": 102, "cohesive_energy_eV_per_atom": 5.02, "band_gap_eV": 0.0, "states_at_fermi_level_per_eV_per_atom": 0.86, "unenhanced_sommerfeld_coefficient_mJ_per_K2_per_mol_of_atoms": 2.03, "density_g_per_cm3": 7.97, "volume_Å3_per_atom": 15.33, "magnetic_order": "antiferromagnetic", "kind_of_order_is_decided_in_this_method": true, "net_moment_μB_per_formula_unit": 0.0, "formation_energy_with_spin_orbit_eV_per_atom": -0.02, "band_gap_with_spin_orbit_eV": 0.0, "states_at_fermi_level_with_spin_orbit_per_eV_per_atom": 0.83, "dimensions_of_bonding": 3, "is_polar": false, "nearest_neighbours_Å": {"Fe–Fe": 2.47, "W–Fe": 2.54, "Sc–Fe": 2.9}, "neighbours": {"Sc": "9 Fe (3 at 2.90 and 6 at 2.98 Å), 3 W at 3.00 Å and 4 Sc (1 at 3.06 and 3 at 3.12 Å)", "W": "6 Fe at 2.54 Å and 6 Sc at 3.00 Å [icosahedron]", "Fe": "4 Fe (2 at 2.47 and 2 at 2.64 Å), 2 W at 2.54 Å and 6 Sc (2 at 2.90 and 4 at 2.98 Å) [icosahedron]"}, "lowest_mixture_of_other_formulas": [{"formula": "ScFe2", "space_group": "Fd-3m", "share_of_atoms": 0.75, "formation_energy_eV_per_atom": -0.164, "structure_is_from": "the Materials Project"}, {"formula": "W", "share_of_atoms": 0.167}, {"formula": "Sc", "share_of_atoms": 0.083}], "energy_above_that_mixture_meV_per_atom": 102}, "run_times": {"relaxation_and_ground_state": ["The learned potential PET-OMat, first guess at the structure, which DFT may not use (12 atoms): 7 s on 4 vCPUs (AMD EPYC).", "r²SCAN single point, 4 runs (12 atoms, spin-polarised): from 24 s (75 k-points) to 38 s (240 k-points, light settings) on 4 vCPUs (AMD EPYC), summing to 2.0 min.", "r²SCAN relaxation, 3 runs (12 atoms, 320 k-points, spin-polarised): from 13 s (6 steps) to 42 s (5 steps) on 16 vCPUs (AMD EPYC), summing to 75 s.", "r²SCAN single point, 6 runs (12 atoms, light settings): from 7 s (245 k-points) to 17 s (245 k-points, spin-polarised) on 4 vCPUs (AMD EPYC), summing to 82 s.", "r²SCAN single point, 16 runs (spin-polarised): from 11 s to 41 s (both of those: 12 atoms, 245 k-points, light settings) on 16 vCPUs (AMD EPYC), summing to 5.0 min.", "r²SCAN single point with band energies (12 atoms, 600 k-points, bands at 125 k-points, spin-polarised): 38 s on 16 vCPUs (AMD EPYC).", "r²SCAN single point with density of states (12 atoms, 144 k-points, 1,152-point k-mesh for the density of states, spin-polarised): 19 s on 16 vCPUs (AMD EPYC).", "r²SCAN+SOC single point with density of states (12 atoms, 144 k-points, 1,152-point k-mesh for the density of states): 59 s on 16 vCPUs (AMD EPYC).", "Together these used 2.4 vCPU-hours."]}}